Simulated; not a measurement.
{"formula": "C13H24N2O", "space_group": "P2/c", "property": "refractive index and optical absorption", "method": {"name": "r²SCAN+rVV10 by independent particles, moved to HSE06's gap, without excitons, local fields, phonons or spin–orbit coupling", "program": "dft", "known_error": "In our tests on three crystals of molecules or rare-gas atoms the refractive index was 6 to 9% too high, partly because their relaxed cells are denser than the measured ones."}, "notes": ["The onsets rest on HSE06's gap, which is too narrow in such crystals, and leave out excitons, which lower a real edge and so take back much of that error, or reverse it. In our two tests, that gap lay 0.3 and 0.4 eV above the measured edge of absorption.", "Coordinates of k are in the reciprocal axes of the conventional cell.", "The remaining notes are on the crystal's structure and ground state.", "In a crystal of molecules, the gap in r²SCAN+rVV10 was typically 35 to 45% narrower than by G₀W₀ in our tests."], "values": {"refractive_index_at_long_wavelengths": 1.62, "electronic_permittivity": 2.62, "refractive_index_at_589_nm": 1.63, "refractive_index_at_589_nm_by_polarisation": {"at 36° from c": 1.58, "along b": 1.66, "at 29° from a": 1.66}, "birefringence_at_long_wavelengths": 0.074, "birefringence_at_589_nm": 0.079, "abbe_number": 62, "onset_of_direct_absorption_at_1_per_μm_eV": 6.79, "onset_above_band_gap_eV": 0.62, "onset_of_direct_absorption_at_10_per_μm_eV": 7.0, "direct_absorption_at_589_nm_per_μm": 0, "efficiency_of_an_ideal_solar_cell_0.5_μm_thick_by_direct_absorption_percent": 0.0}, "structure": {"cell": {"a": 11.382, "b": 4.591, "c": 11.575, "beta": 97}, "sites": [["C", "2e", 0, 0.184, 0.25], ["C", "4g", 0.1443, 0.2895, 0.0101], ["C", "4g", 0.1727, 0.2206, 0.1398], ["C", "4g", 0.2388, 0.1697, 0.9402], ["C", "4g", 0.2966, 0.3287, 0.1866], ["C", "4g", 0.3616, 0.2808, 0.987], ["C", "4g", 0.3909, 0.2102, 0.1161], ["H", "4g", 0.0574, 0.2018, 0.9772], ["H", "4g", 0.0741, 0.4366, 0.7062], ["H", "4g", 0.1383, 0.527, -0.0007], ["H", "4g", 0.1696, -0.0159, 0.1515], ["H", "4g", 0.2165, 0.2262, 0.8486], ["H", "4g", 0.238, 0.0691, 0.4447], ["H", "4g", 0.2968, 0.4322, 0.6829], ["H", "4g", 0.3158, 0.2687, 0.2784], ["H", "4g", 0.3649, 0.518, 0.9754], ["H", "4g", 0.3967, -0.0271, 0.1273], ["H", "4g", 0.4285, 0.1883, 0.9372], ["H", "4g", 0.4778, 0.2977, 0.1496], ["O", "2e", 0, 0.9124, 0.25], ["N", "4g", 0.0852, 0.3434, 0.2068]], "relaxed_in": "r²SCAN+rVV10", "starting_structure": "a measured one from the Crystallography Open Database"}, "ground_state": {"method": "r²SCAN+rVV10", "program": "dft", "energy_above_hull_meV_per_atom": 58, "magnetic_order": "none"}, "notes_on_the_results": {"notes": ["Every transition is moved up by 1.06 eV, which makes the least direct gap 6.21 eV, as in HSE06. The band gap in HSE06 is 6.17 eV, and without phonons nothing is absorbed between the two.", "The transition across r²SCAN+rVV10's least direct gap, at the zone-boundary point k = (0.5, 0, 0), is forbidden or nearly so: its Kane energy 2|p|²/m is under 0.01 eV. The first transition at that point whose mean Kane energy is 1 eV or more lies 0.83 eV higher.", "Direct absorption that is under 1 per μm, but can still matter in a thick piece, begins at the least direct gap of 6.21 eV.", "Some polarisation reaches 1 per μm at 6.41 eV, and at 7.24 eV all of them do, a spread of 0.83 eV. The first polarisation lies at 18° from a and the last along b, 90° apart. In between, the strongest absorption falls back to 0.81 per μm, at 6.52 eV.", "Up to 13 eV, the mean ε₂, smoothed by 0.1 eV, has peaks of 1.5 at 7.6 eV and 1.5 at 9.0 eV.", "The remaining notes are on the crystal's structure and ground state.", "Its volume ends 7% smaller than in the measured structure from which it began. The calculation leaves out thermal and zero-point expansion."]}, "run_times": {"this_property": ["HSE06 single point with band energies (80 atoms, 12 k-points, bands at 10 k-points): 43 s on 16 vCPUs (Intel Xeon).", "r²SCAN+rVV10 single point with independent-particle optics (80 atoms, 30 k-points, 257 bands, k·p interpolation between the k-points): 44 s on 16 vCPUs (AMD EPYC).", "r²SCAN+rVV10 single point with independent-particle optics (80 atoms, 30 k-points, 1 k-point for the optics, 118 empty bands): 20 s on 16 vCPUs (AMD EPYC).", "Together these used 29 vCPU-minutes."]}}